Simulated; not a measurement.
{"fragment": "OSiO", "formula": "SiO2", "face": "RhAl(110)", "about": "Part of a survey of atoms and small clusters of C, B, Si and P, some with N or O, which a precursor or co-reactant might leave in the thermal atomic layer deposition of RhAl on itself. The slab was cut from the crystal at rev-vdW-DF2's lattice (a = 2.990 Å), and is 6.4 Å thick, with its lowest 50% of atoms held and Al and Rh outermost. In rev-vdW-DF2 it had the lowest surface energy of 8 endings of 5 low-index faces that aren't polar, each in its smallest cell, at chemical potentials midway between those of the film's equilibria with its two neighbouring solids. In rev-vdW-DF2's tests of this slab with Cl, CO and an adatom, a finer k-mesh than the energies' moved an energy of adsorption by up to 0.04 eV (2.3%), a wider cell (where the site was the same) by 0.009 eV (0.5%), and more held layers by 0.06 eV (3.7%), where the percentages are of those energies' mean size.", "method": "Plane-wave PAW DFT. rev-vdW-DF2 made the structures and vibrations, from starts that learned potentials proposed, and r²SCAN+rVV10, optB88-vdW and RPBE are single points on those structures. optB88-vdW is close kin to rev-vdW-DF2, so their agreement shows little, and RPBE has no dispersion, so it binds large fragments too weakly. A star marks what is adsorbed. Each fragment is alone in its cell on a clean face, where a film that grows is crowded and rough. Energies are electronic, with no zero-point energy unless they say so. The slab is Al32Rh32, with its lowest 32 atoms held, in a cell of 1.01 nm² by 22.5 Å, with a dipole correction. Its k-mesh is 2×2 shifted for structures and 3×3 for energies, which are extrapolated from a Gaussian smearing of 0.2 eV. Each energy had a search for lower electronic states. rev-vdW-DF2's also tested for a magnet, and the other methods have spin only where it found one. Free molecules and solids were relaxed in rev-vdW-DF2 too, in cells and meshes of their own, and each method has one cutoff for them and the slab. Atoms count as bonded within 1.22 times the sum of their covalent radii plus 0.1 Å, and hollows of different stacking aren't told apart. Wavenumbers are with the slab held still, so by the reduced mass the stretch of a bond to one of its atoms is too low, by up to about half where that atom is much the lighter.", "search": "The learned potential PET-MAD relaxed 112 starts, which were made by docking it at random sites. It then tried 64 changes to the lowest. Another learned potential relaxed 144 more starts. DFT relaxed 2 of the proposed structures.", "known_errors": ["Against 9 binding energies of H, O and small molecules on Ru, Rh and Ir, derived from measurements, the mean absolute error was 0.33 eV (29% of the mean size) in rev-vdW-DF2, 0.49 (43%) in r²SCAN+rVV10, 0.33 (29%) in optB88-vdW and 0.29 (25%) in RPBE. In rev-vdW-DF2, all of them were too strong. RPBE's error is mostly that of NH₃ and two alkanes, which it binds too weakly or not at all. In rev-vdW-DF2, 7 differences between them of over 0.2 eV (0.61 on average) were 25% off, and 100% had the right sign. So rev-vdW-DF2 missed our pass mark (0.2 eV and 25%, with differences under 50% off and 85% right in sign). Trends between faces are barely tested. No measured case had a halogen, a precursor or a large ligand, or was on Mo or a compound.", "No measured case had B, Si, P, a bare cluster or a C–C scission, and the error in an energy of formation grows with each atom.", "A random 75 early fragments were searched again, about three times as hard and from another seed. In rev-vdW-DF2 that found a state over 0.1 eV lower (3% of a mean formation energy) in 6 of them, by at most 0.8 eV. The larger ones among them had had about 50 to 65 starts on PET-MAD, where later ones have 112."], "formation_energy_eV": {"reaction": "2 H2O(g) + SiH4(g) → OSiO* + 4 H2(g)", "rev-vdW-DF2": -2.47, "r²SCAN+rVV10": -2.44, "optB88-vdW": -2.69, "RPBE": -1.6, "range": "1.09 eV, 47% of their mean size (0.25 eV without RPBE)", "signs": "agree"}, "in_rev-vdW-DF2": {"bonded": "O to 1 Al (×2); Si to 2 Al and 2 Rh", "bonds_to_the_slab_Å": {"O1–Al(s)": [1.86], "Si2–Rh(s)": [2.27, 2.59], "Si2–Al(s)": [2.59, 2.59], "O3–Al(s)": [1.86]}, "own_bonds_Å": {"O1–Si2": 1.61, "Si2–O3": 1.61}, "bader_charge_e": -1.01, "bader_charges_e": {"O1": -1.6, "Si2": 2.2, "O3": -1.61}, "work_function_eV": {"clean": 5.05, "with_it": 5.5}, "d_band_centre_of_the_bonded_atoms_when_clean_eV": -1.61, "largest_move_of_a_slab_atom_Å": 0.59, "poses_and_their_eV_above_it_on_the_structures_mesh": [["O to 1 Al (×2); Si to 2 Al and 2 Rh", 0.0], ["O to 1 Al (×2); Si to 2 Al and 1 Rh", 0.4]], "structure_Å": "O1 0.00 0.00 2.22; Si2 0.97 -1.17 1.69; O3 2.41 -1.70 2.22; Al(s) -0.72 0.42 0.56; Al(s) 3.04 -2.24 0.56; Rh(s) 0.27 -2.17 -0.22; Rh(s) 1.99 0.26 -0.21"}, "run_times": ["a search for a fragment's poses with the learned potential PET-MAD (67 atoms): 373 s on 16 vCPUs (AMD EPYC).", "relaxations with a learned potential, and not DFT (67 atoms): 21 s on one shared H100.", "rev-vdW-DF2 relaxation of a slab, 3 runs (64 to 67 atoms): 21 to 47 s each on 16 vCPUs (AMD EPYC).", "rev-vdW-DF2 single point on a slab, with a search for lower electronic states, 3 runs (64 to 67 atoms): 12 to 139 s each on 16 vCPUs (AMD EPYC).", "r²SCAN+rVV10 single point on a slab, with a search for lower electronic states, 2 runs (64 to 67 atoms): 55 to 83 s each on 16 vCPUs (AMD EPYC).", "optB88-vdW single point on a slab, with a search for lower electronic states, 2 runs (64 to 67 atoms): 19 to 41 s each on 16 vCPUs (AMD EPYC, Intel Xeon).", "RPBE single point on a slab, with a search for lower electronic states, 2 runs (64 to 67 atoms): 16 to 129 s each on 16 vCPUs (AMD EPYC, Intel Xeon).", "rev-vdW-DF2 force constants of an adsorbate by finite differences in the DFT code (67 atoms): 159 s on 16 vCPUs (AMD EPYC)."]}